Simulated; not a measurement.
{"formula": "SrLa3As4", "space_group": "P2/c", "property": "electric field gradients and quadrupole couplings", "method": {"name": "r²SCAN+rVV10", "program": "dft", "known_error": "In our tests on 74 crystals, 83 quadrupole couplings of various elements lay typically 10% from the measured ones, and within 25% four times in five, though small ones can be far off."}, "notes": ["The gradients are for atoms at rest. Vzz is the tensor's principal value of largest size. A coupling is the size of eQVzz/h, for the isotope's tabulated quadrupole moment Q (Stone, IAEA, INDC(NDS)-0833, 2021). A site's number counts its element's sites in the structure's order."], "caution": "Some of these results are doubtful; see the notes after them.", "structure": {"cell": {"a": 7.598, "b": 8.775, "c": 7.603, "beta": 109.6}, "sites": [["Sr", "2e", 0, 0.1243, 0.25], ["La", "2e", 0, 0.6263, 0.25], ["La", "2f", 0.5, 0.3742, 0.25], ["La", "2f", 0.5, 0.8762, 0.25], ["As", "4g", 0.2514, 0.38, 0.5056], ["As", "4g", 0.2602, 0.1302, 0.9977]], "relaxed_in": "r²SCAN+rVV10", "starting_structure": "a calculated one from the Alexandria database"}, "values": {"sites": {"Sr": {"Vzz_1e21_V_per_m2": 0.65, "asymmetry": 0.09, "isotope": "87Sr", "quadrupole_coupling_size_MHz": 4.78, "highest_NQR_line_MHz": 0.796}, "La1": {"Vzz_1e21_V_per_m2": 1.24, "asymmetry": 0.89, "isotope": "139La", "quadrupole_coupling_size_MHz": 6.18, "highest_NQR_line_MHz": 1.21}, "La2": {"Vzz_1e21_V_per_m2": 4.05, "asymmetry": 0.06, "isotope": "139La", "quadrupole_coupling_size_MHz": 20.2, "highest_NQR_line_MHz": 4.32}, "La3": {"Vzz_1e21_V_per_m2": -4.02, "asymmetry": 0.52, "isotope": "139La", "quadrupole_coupling_size_MHz": 20.0, "highest_NQR_line_MHz": 4.17}, "As1": {"Vzz_1e21_V_per_m2": -1.17, "asymmetry": 0.93, "Vzz_axis": "along its bonds to La and Sr", "isotope": "75As", "quadrupole_coupling_size_MHz": 8.77, "highest_NQR_line_MHz": 4.98}, "As2": {"Vzz_1e21_V_per_m2": 1.13, "asymmetry": 0.8, "Vzz_axis": "at 79° to its shortest bond (to La)", "isotope": "75As", "quadrupole_coupling_size_MHz": 8.5, "highest_NQR_line_MHz": 4.68}}}, "ground_state": {"method": "r²SCAN+rVV10", "program": "dft", "energy_above_hull_meV_per_atom": 74, "magnetic_order": "none"}, "notes_on_the_results": {"notes": ["At As1, a coarser mesh of k-points changes the gradient by 21%.", "At As2, a coarser mesh of k-points changes the gradient by 17%.", "By Löwdin's projections, As1's p orbital along the axis of Vzz holds 1.33 electrons, and the two across it 1.29 each on average; As2's p orbital along the axis of Vzz holds 1.29 electrons, and the two across it 1.32 each on average. These counts move charge from anions to cations, so they compare only between sites with like neighbours, and to about 0.03 electron. In our tests an imbalance of under 0.2 electron followed the gradient poorly.", "At Sr, La1, La2 and La3, a coarser mesh of k-points may change the gradient by up to a quarter, or by 0.04 × 10²¹ V/m² where it is small.", "Where the asymmetry is near 1, Vzz's sign and axis say little."]}, "run_times": {"this_property": ["r²SCAN+rVV10 single point with electric field gradients, 2 runs (16 atoms): 36 s (192 k-points) and 63 s (420 k-points) on 16 vCPUs (Intel Xeon).", "r²SCAN+rVV10 single point (16 atoms, 192 k-points): 65 s on 16 vCPUs (Intel Xeon).", "Together these used 44 vCPU-minutes."]}}